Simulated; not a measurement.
{"formula": "GdNi2O4", "space_group": "Fd-3m", "property": "optical response and colour of a metal", "method": {"name": "r²SCAN+U (U = 2.4 eV on Ni)", "program": "dft", "known_error": "In our tests on 21 metals, its reflectance near 633 nm missed the measured one by 4 percentage points in the median, but by 19 to 28 in copper, TiN and AuAl₂, and in an earlier test by 38 in VN."}, "notes": ["The spectrum is that of independent particles, without local fields or spin–orbit coupling. The free electrons' damping isn't calculated, but taken as 0.1 eV. The transitions between bands are smeared by 0.1 eV, and their lifetimes, which would smooth peaks and dips, are left out.", "A reflectance is a flat surface's at normal incidence, and the colour is that of its mirror reflection in daylight. They and ε are means over polarisations. The film is free-standing and has that mean ε, and the sunlight is AM1.5G. The sphere is far smaller than the wavelength, and a value for a range is a mean over photon energy. The dip is the lowest clear local minimum from 390 to 750 nm, and its place is only rough.", "These are the figures of the magnetic order that is given, and can change much with that order. The plasma energy and colour can be far off if the moments are false. r²SCAN+U misplaces the f levels of Gd, so the transitions from or to them are unreliable.", "The lowest plasmon is taken as the first energy at which ε₁ rises through zero with an ε₂ under 2, or under 5 if that zero is sharp. The strongest peak of energy loss can lie far higher.", "The remaining notes are on the crystal's structure and ground state.", "r²SCAN+U can choose the wrong magnetic order, or give one to a crystal that really has none."], "caution": "The crystal's structure or ground state is in some doubt; see the notes after the results.", "structure": {"origin_choice": 2, "cell": {"a": 8.724}, "sites": [["Gd", "8a", 0.125, 0.125, 0.125], ["Ni", "16d", 0.5, 0.5, 0.5], ["O", "32e", 0.2673, 0.2673, 0.2673]], "relaxed_in": "r²SCAN+U (U = 2.4 eV on Ni)", "starting_structure": "a calculated one from the Open Quantum Materials Database"}, "values": {"unscreened_plasma_energy_of_free_electrons_eV": 1.53, "lowest_plasmon_eV": 1.21, "interband_onset_eV": null, "width_of_clear_window_above_plasmon_eV": 0.3, "reflectance_percent": {"450 nm": 5, "550 nm": 23, "633 nm": 30, "650 nm": 29}, "permittivity_at_633_nm": {"ε1": 2.1, "ε2": 6.5}, "dip_in_reflectance": {"wavelength_nm": 490, "reflectance_percent": 4}, "interband_ε2": {"0.5 eV": 12, "0.75 eV": 8.4, "1 eV": 4.2, "1.25 eV": 0.07, "1.5 eV": 0.92, "2 eV": 6.1, "3 eV": 0.4, "5 eV": 3.5}, "colour_CIELAB": {"L*": 54, "a*": 7, "b*": 44, "C*": 45}, "sunlight_absorbed_by_an_opaque_piece_percent": 74, "daylight_through_a_10_nm_film_percent": 72, "absorption_of_a_small_sphere_in_water_um2_per_um3": {"400 to 700 nm": 15, "700 to 1350 nm": 11}, "mean_interband_ε2_from_800_to_2500_nm": 4.3}, "ground_state": {"method": "r²SCAN+U", "program": "dft", "energy_above_hull_meV_per_atom": 192, "magnetic_order": "ferromagnetic"}, "notes_on_the_results": {"notes": ["With the transitions between bands, the lowest plasmon lies at 1.21 eV, where the mean ε₁ rises through zero and ε₂, with the free electrons' part, is 0.34.", "Up to 8 eV, the mean ε₂ of the transitions between bands has local peaks of 6.6 at 1.9 eV, 6.3 at 6.0 eV and 5.0 at 7.1 eV. It is already over 1 at 0.3 eV, the lowest energy that is looked at, so no onset is given. But it falls under 1 higher up. Counting only energies below 5 eV, it stays there longest from 2.47 eV, and that stretch ends at 4.35 eV. It stays under 1 from the plasmon up to 1.51 eV, which is a clear window of 0.30 eV.", "Between 0.5 and 5 eV, a small sphere of it in water absorbs with its most prominent peak at 1.09 eV, where its cross-section for each volume is 53 μm² per μm³ and ε is −2.8 + 1.9i. The sphere's plasmon needs ε₁ near −3.5 and a small ε₂.", "The remaining notes are on the crystal's structure and ground state.", "Another structure of this formula, one built by analogy with a form of GdPd₂O₄, in space group P-1, lies 68 meV per atom below the crystal.", "The crystal comes out as a metal with its U, which suits insulators: a U favours moments, and an order of charges or orbitals that would open a gap can be missed."]}, "run_times": {"this_property": ["r²SCAN+U single point with independent-particle optics (14 atoms, 8×8×8 k-mesh, 98 empty bands, spin-polarised): 21 min on 4 vCPUs (AMD EPYC)."]}}